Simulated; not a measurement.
{"material": "amorphous Zr₀.₇Ti₀.₃O₁.₂₂N₀.₅₂ on monolayer WSe₂", "family": "amorphous insulators on monolayer channels", "design": {"channel": "WSe2", "host": "Zr", "guest": "Ti", "share": 0.3, "nitrogen": 0.3}, "what": "one cell of amorphous Zr₀.₇Ti₀.₃O₁.₂₂N₀.₅₂", "formula": "Ti11Zr27N20O46", "method": "Quenched from the melt with the learned potential PET-MAD, which also gave the vibrations, and relaxed with its cell in r²SCAN (our DFT code). The gap with vibrations is from one snapshot, so its difference from the gap at rest is noisy. A gap is at Γ. It passes over one filled level for every 20 anions, and up to as many empty ones that are spread over fewer than ten atoms. The optical permittivity is from r²SCAN in VASP.", "check_against_measurements": {"summary": "This method failed its check, against 20 barriers for holes by photoemission on MoS₂ and WS₂ of one or more layers. A change of insulator was 1.31 eV off (root mean square), where 0.5 was allowed and predicting no change gives 1.28. The values were 1.0 eV off, and the worst, one each of TiO₂ and ZnO, 2.5 eV. Three changes of channel on silica were 0.95 eV off, against 0.57. Six conduction edges by internal photoemission were from 0.4 eV too low to 1.4 eV too high. These figures are from before hydrogen was tethered to the anions in the melt. The channel's gap, which the barrier for electrons subtracts, is unchecked, as are the density, the permittivity and the bonds.", "properties": {}}, "caveats": ["By our own rule, a cell is partly crystallised if its cations' strongest Bragg peak is over half a perfect crystal's. Glassy ones have 0.15 to 0.4 of it, and some lie between.", "The hybrid's gaps of these glasses can miss those of real films by about 2 eV either way. Silica's is 9.9 eV against a measured 8.9 (Afanas'ev and Stesmans, 2000)."], "quench_ps": 14.1, "partly_crystallised": false, "density_g_cm3": 4.792, "optical_permittivity_zz": 5.384, "gap_ev": {"r2scan": 2.836, "hse06": 3.757, "dielectric_dependent_pbe0": 3.988, "dielectric_dependent_pbe0_with_vibrations": 3.873}, "cations": {"Ti": {"anions_around": 4.909, "median_bond_angstrom": 1.928}, "Zr": {"anions_around": 6.148, "median_bond_angstrom": 2.149}}, "largest_force_left_ev_angstrom": 0.045, "structure_from_learned_potential": {"lattice_angstrom": [[11.136, 0.0, 0.0], [0.0, 11.136, 0.0], [0.0, 0.0, 11.136]], "sites_fractional": [["Ti", 0.9836, 0.5303, 0.8742], ["O", 0.6102, 0.56, 0.8763], ["O", 0.8088, 0.7601, 0.2572], ["Ti", 0.7651, 0.0695, 0.2071], ["Zr", 0.5159, 0.1281, 0.372], ["N", 0.6624, 0.201, 0.2614], ["N", 0.1416, 0.407, 0.5655], ["Zr", 0.9889, 0.547, 0.5409], ["N", 0.8181, 0.9128, 0.4994], ["O", 0.1443, 0.2374, 0.3337], ["O", 0.0953, 0.984, 0.3705], ["O", 0.2482, 0.7305, 0.3298], ["O", 0.6924, 0.5835, 0.1386], ["N", 0.6687, 0.3546, 0.9884], ["Zr", 0.9757, 0.2947, 0.6515], ["Ti", 0.2416, 0.7702, 0.6733], ["Zr", 0.3159, 0.7381, 0.1516], ["O", 0.3574, 0.0851, 0.7011], ["Ti", 0.7035, 0.8554, 0.6422], ["Zr", 0.304, 0.2825, 0.229], ["O", 0.1362, 0.8232, 0.1245], ["Ti", 0.1451, 0.8618, 0.9506], ["Zr", 0.4509, 0.7474, 0.8804], ["O", 0.4155, 0.9976, 0.4549], ["N", 0.9671, 0.6064, 0.1157], ["O", 0.8996, 0.4081, 0.2139], ["O", 0.7838, 0.3308, 0.764], ["Zr", 0.5083, 0.3712, 0.5105], ["N", 0.6204, 0.7881, 0.9846], ["O", 0.8906, 0.1445, 0.3341], ["O", 0.1459, 0.7616, 0.8252], ["O", 0.3351, 0.9235, 0.232], ["Zr", 0.8257, 0.2424, 0.9427], ["Zr", 0.7656, 0.2868, 0.4115], ["N", 0.2025, 0.9137, 0.594], ["Zr", 0.5558, 0.5083, 0.0461], ["N", 0.8069, 0.8296, 0.7723], ["N", 0.3861, 0.5173, 0.5304], ["Zr", 0.0746, 0.4828, 0.2154], ["Ti", 0.2189, 0.2755, 0.5031], ["O", 0.9635, 0.8412, 0.9732], ["Ti", 0.7121, 0.7179, 0.8615], ["Zr", 0.2479, 0.581, 0.4323], ["Zr", 0.3975, 0.2199, 0.8165], ["Zr", 0.4404, 0.9381, 0.632], ["O", 0.3279, 0.8666, 0.0061], ["Zr", 0.5673, 0.225, 0.0897], ["N", 0.3737, 0.7725, 0.541], ["N", 0.8534, 0.1787, 0.5709], ["Zr", 0.9619, 0.7951, 0.1438], ["Zr", 0.1095, 0.1999, 0.972], ["Zr", 0.0482, 0.1029, 0.2399], ["Zr", 0.1688, 0.0556, 0.7135], ["N", 0.1078, 0.1709, 0.5804], ["O", 0.963, 0.4867, 0.7212], ["O", 0.8961, 0.3976, 0.5033], ["O", 0.3544, 0.8647, 0.7777], ["N", 0.6165, 0.2101, 0.5072], ["N", 0.4022, 0.6218, 0.0109], ["O", 0.9576, 0.1806, 0.0712], ["O", 0.1655, 0.3539, 0.0907], ["O", 0.2488, 0.45, 0.3061], ["N", 0.109, 0.0129, 0.8938], ["O", 0.158, 0.502, 0.8614], ["N", 0.4316, 0.373, 0.1056], ["O", 0.986, 0.2266, 0.8282], ["O", 0.4437, 0.1262, 0.9732], ["Zr", 0.9109, 0.9623, 0.8378], ["N", 0.2065, 0.1155, 0.1203], ["O", 0.6396, 0.7466, 0.501], ["Zr", 0.6983, 0.1559, 0.6706], ["O", 0.06, 0.571, 0.3737], ["O", 0.3806, 0.4052, 0.8493], ["O", 0.7886, 0.0956, 0.8321], ["O", 0.5683, 0.2595, 0.7631], ["O", 0.9276, 0.4073, 0.9685], ["O", 0.3682, 0.6337, 0.7446], ["O", 0.9157, 0.9725, 0.1849], ["O", 0.9895, 0.9866, 0.6811], ["O", 0.6449, 0.4233, 0.4083], ["O", 0.2184, 0.223, 0.8306], ["O", 0.8458, 0.6154, 0.9059], ["Ti", 0.3421, 0.0248, 0.1013], ["Zr", 0.9551, 0.0361, 0.5061], ["O", 0.8715, 0.6735, 0.5212], ["N", 0.3908, 0.2635, 0.3973], ["O", 0.4329, 0.1359, 0.2001], ["N", 0.6142, 0.9934, 0.6574], ["Zr", 0.2684, 0.8921, 0.4151], ["O", 0.2027, 0.5896, 0.1239], ["Zr", 0.6391, 0.7766, 0.1666], ["Ti", 0.6437, 0.4094, 0.7964], ["Zr", 0.5056, 0.6513, 0.5972], ["Ti", 0.8411, 0.5047, 0.0963], ["N", 0.584, 0.7552, 0.7358], ["O", 0.5932, 0.4778, 0.6537], ["O", 0.3475, 0.3091, 0.6351], ["O", 0.4859, 0.7198, 0.2232], ["Ti", 0.787, 0.7716, 0.4262], ["O", 0.7233, 0.1177, 0.0526], ["O", 0.6539, 0.9526, 0.2359], ["Zr", 0.2788, 0.4717, 0.6972], ["Zr", 0.283, 0.4774, 0.999], ["O", 0.1596, 0.6353, 0.5974]]}, "structure_after_r2scan": {"lattice_angstrom": [[11.037, 0.056, -0.052], [0.056, 11.286, -0.165], [-0.052, -0.165, 11.145]], "sites_fractional": [["Ti", 0.982, 0.5302, 0.8755], ["O", 0.6206, 0.5614, 0.8784], ["O", 0.8079, 0.7703, 0.2563], ["Ti", 0.7615, 0.0749, 0.2039], ["Zr", 0.5153, 0.1184, 0.3663], ["N", 0.6597, 0.2042, 0.26], ["N", 0.1309, 0.3981, 0.5786], ["Zr", 0.9892, 0.5403, 0.5429], ["N", 0.8194, 0.9083, 0.5032], ["O", 0.1411, 0.2449, 0.3331], ["O", 0.0948, 0.988, 0.3681], ["O", 0.2455, 0.7333, 0.3232], ["O", 0.6921, 0.5847, 0.1413], ["N", 0.6552, 0.3495, 0.9748], ["Zr", 0.9705, 0.2955, 0.655], ["Ti", 0.2422, 0.7683, 0.6722], ["Zr", 0.315, 0.739, 0.1478], ["O", 0.3596, 0.081, 0.7005], ["Ti", 0.7044, 0.8494, 0.644], ["Zr", 0.3059, 0.2878, 0.2352], ["O", 0.1383, 0.825, 0.1192], ["Ti", 0.1458, 0.8645, 0.9475], ["Zr", 0.4515, 0.7443, 0.8785], ["O", 0.4182, 0.9894, 0.4539], ["N", 0.9721, 0.6139, 0.129], ["O", 0.9076, 0.4137, 0.2137], ["O", 0.7811, 0.3257, 0.763], ["Zr", 0.5048, 0.3528, 0.5307], ["N", 0.6231, 0.7878, 0.986], ["O", 0.8866, 0.1441, 0.3343], ["O", 0.1479, 0.7638, 0.8211], ["O", 0.3332, 0.9283, 0.2303], ["Zr", 0.8245, 0.2453, 0.9425], ["Zr", 0.7606, 0.2826, 0.4153], ["N", 0.206, 0.9107, 0.5933], ["Zr", 0.5573, 0.5097, 0.0444], ["N", 0.8083, 0.8298, 0.7744], ["N", 0.3854, 0.507, 0.5348], ["Zr", 0.0819, 0.4861, 0.22], ["Ti", 0.212, 0.2721, 0.5077], ["O", 0.9654, 0.8464, 0.9702], ["Ti", 0.7166, 0.7182, 0.8629], ["Zr", 0.2575, 0.592, 0.4358], ["Zr", 0.3992, 0.2209, 0.8135], ["Zr", 0.4411, 0.9333, 0.6296], ["O", 0.3306, 0.8651, 0.0028], ["Zr", 0.5629, 0.2282, 0.0874], ["N", 0.3693, 0.76, 0.5328], ["N", 0.8512, 0.1764, 0.5712], ["Zr", 0.9626, 0.8031, 0.1399], ["Zr", 0.1115, 0.2, 0.9746], ["Zr", 0.0467, 0.1085, 0.2411], ["Zr", 0.1688, 0.0558, 0.7133], ["N", 0.1042, 0.1665, 0.5804], ["O", 0.9525, 0.4888, 0.7233], ["O", 0.8925, 0.3948, 0.505], ["O", 0.3584, 0.8608, 0.7727], ["N", 0.6165, 0.1947, 0.5024], ["N", 0.4037, 0.621, 0.0072], ["O", 0.9579, 0.1869, 0.0709], ["O", 0.1675, 0.355, 0.089], ["O", 0.2583, 0.4545, 0.3072], ["N", 0.111, 0.0141, 0.8923], ["O", 0.1559, 0.5033, 0.863], ["N", 0.4325, 0.3776, 0.1079], ["O", 0.9871, 0.2324, 0.8318], ["O", 0.4464, 0.1322, 0.9663], ["Zr", 0.9123, 0.9641, 0.8363], ["N", 0.2043, 0.1154, 0.1218], ["O", 0.6412, 0.7416, 0.4996], ["Zr", 0.6961, 0.1495, 0.6679], ["O", 0.0704, 0.5658, 0.3831], ["O", 0.3826, 0.4066, 0.8473], ["O", 0.79, 0.0982, 0.8311], ["O", 0.5593, 0.2678, 0.7305], ["O", 0.9171, 0.4156, 0.9695], ["O", 0.3696, 0.6337, 0.7425], ["O", 0.9145, 0.9778, 0.1801], ["O", 0.9901, 0.9873, 0.6801], ["O", 0.6357, 0.4121, 0.4253], ["O", 0.2206, 0.2192, 0.8326], ["O", 0.8565, 0.6308, 0.9146], ["Ti", 0.3406, 0.0249, 0.1027], ["Zr", 0.9538, 0.0354, 0.5049], ["O", 0.8792, 0.6729, 0.5166], ["N", 0.3886, 0.2551, 0.4014], ["O", 0.4325, 0.1393, 0.1945], ["N", 0.6146, 0.9865, 0.6618], ["Zr", 0.2669, 0.8913, 0.4119], ["O", 0.2065, 0.5892, 0.1249], ["Zr", 0.6374, 0.7835, 0.1682], ["Ti", 0.6421, 0.409, 0.796], ["Zr", 0.5095, 0.6424, 0.594], ["Ti", 0.848, 0.5144, 0.1044], ["N", 0.5878, 0.7482, 0.7341], ["O", 0.5951, 0.4824, 0.6577], ["O", 0.3373, 0.3049, 0.6373], ["O", 0.4851, 0.7271, 0.2237], ["Ti", 0.7892, 0.7688, 0.426], ["O", 0.7232, 0.1245, 0.0507], ["O", 0.6456, 0.9618, 0.2328], ["Zr", 0.2759, 0.4725, 0.6977], ["Zr", 0.2847, 0.4755, 0.0009], ["O", 0.1637, 0.6269, 0.6011]]}, "run_times": ["r²SCAN and HSE06 on the channel in our DFT code, 2 runs (3 to 12 atoms): 24 to 45 s each on 16 vCPUs (AMD EPYC, Intel Xeon).", "melt, quench and vibrations of the glass with PET-MAD, 6 runs (104 atoms): 1,508 to 2,267 s each on 4 vCPUs (AMD EPYC).", "r²SCAN relaxation of the glass in our DFT code, 6 runs (104 atoms): 190 to 417 s each on 16 vCPUs (AMD EPYC).", "levels of the glass in our DFT code, once with HSE06 and twice with dielectric-dependent PBE0, 6 runs (104 atoms): 248 to 750 s each on 16 vCPUs (AMD EPYC).", "melt and quench of the film with PET-MAD, 16 runs (132 atoms): 937 to 2,242 s each on 4 vCPUs (AMD EPYC, Intel Xeon).", "relaxation of the sheet on the film with PET-MAD and D3, 16 runs (168 atoms): 488 to 747 s each on 4 vCPUs (AMD EPYC).", "r²SCAN+rVV10 relaxation of the stack in our DFT code, 16 runs (168 atoms): 100 to 163 s each on 16 vCPUs (AMD EPYC)."]}